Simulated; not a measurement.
{"formula": "Ca2LaSn", "space_group": "P4/mmm", "property": "optical response and colour of a metal", "method": {"name": "r²SCAN", "program": "dft", "known_error": "In our tests on 21 metals, its reflectance near 633 nm missed the measured one by 4 percentage points in the median, but by 19 to 28 in copper, TiN and AuAl₂, and in an earlier test by 38 in VN."}, "notes": ["The spectrum is that of independent particles, without local fields or spin–orbit coupling. The free electrons' damping isn't calculated, but taken as 0.1 eV. The transitions between bands are smeared by 0.1 eV, and their lifetimes, which would smooth peaks and dips, are left out.", "A reflectance is a flat surface's at normal incidence, and the colour is that of its mirror reflection in daylight. They and ε are means over polarisations. The film is free-standing and has that mean ε, and the sunlight is AM1.5G. The sphere is far smaller than the wavelength, and a value for a range is a mean over photon energy.", "These are the figures of the magnetic order that is given, and can change much with that order. The plasma energy and colour can be far off if the moments are false. r²SCAN misplaces the f levels of La, so the transitions from or to them are unreliable.", "The lowest plasmon is taken as the first energy at which ε₁ rises through zero with an ε₂ under 2, or under 5 if that zero is sharp. The strongest peak of energy loss can lie far higher. Over 8 eV ε₁ often grazes zero, so the plasmon can be many eV wide, and another zero could have counted. Its energy hasn't been tested against measurement."], "caution": "The crystal's structure or ground state is in some doubt; see the notes after the results.", "structure": {"cell": {"a": 4.982, "c": 5.23}, "sites": [["Ca", "2e", 0, 0.5, 0.5], ["La", "1a", 0, 0, 0], ["Sn", "1c", 0.5, 0.5, 0]], "relaxed_in": "r²SCAN", "starting_structure": "a calculated one from the Alexandria database"}, "values": {"unscreened_plasma_energy_of_free_electrons_eV": 2.82, "least_unscreened_plasma_energy_over_polarisations_eV": 2.41, "polarisation_of_plasmon_and_onset": "across c", "lowest_plasmon_eV": 11.11, "interband_onset_eV": null, "reflectance_percent": {"450 nm": 46, "550 nm": 48, "633 nm": 47, "650 nm": 47}, "permittivity_at_633_nm": {"ε1": 2.4, "ε2": 15}, "interband_ε2": {"0.5 eV": 20, "0.75 eV": 26, "1 eV": 18, "1.25 eV": 18, "1.5 eV": 14, "2 eV": 15, "3 eV": 8.5, "5 eV": 8.6}, "colour_CIELAB": {"L*": 75, "a*": -4, "b*": 2, "C*": 4}, "sunlight_absorbed_by_an_opaque_piece_percent": 52, "daylight_through_a_10_nm_film_percent": 29, "width_of_hyperbolic_range_eV": 0.0, "absorption_of_a_small_sphere_in_water_um2_per_um3": {"400 to 700 nm": 20, "700 to 1350 nm": 7.0}, "mean_interband_ε2_from_800_to_2500_nm": 19}, "ground_state": {"method": "r²SCAN", "program": "dft", "energy_above_hull_meV_per_atom": 94, "magnetic_order": "antiferromagnetic"}, "notes_on_the_results": {"notes": ["The free electrons' plasma energy is 2.82 eV (3.0 across c and 2.4 along c). The plasmon is given for light polarised across c, where the crystal conducts best. That polarisation's ε₁ first rises through zero at 0.88 eV, but with an ε₂ of 18 that is too damped to count as a plasmon. The lowest zero that is sharp, or has little loss, is the plasmon at 11.11 eV.", "Up to 8 eV, the mean ε₂ of the transitions between bands has a local peak of 9.9 at 4.3 eV. For light polarised across c, the ε₂ of the transitions between bands is already over 1 at 0.3 eV, the lowest energy that is looked at, so no onset is given. A clear window, in which it stays under 1 just above the plasmon, is looked for only where the plasmon lies under 5 eV.", "At 633 nm, depending on the polarisation, it reflects 49% across c and 43% along c, a contrast of 5 points by the unrounded values.", "The absorption of a small sphere of it in water has no strong, clear peak between 0.5 and 5 eV, but rises to 62 μm² per μm³ by 5 eV. The sphere's plasmon needs ε₁ near −3.5 and a small ε₂.", "From 0.39 eV to 0.88 eV, ε₁ is negative for one polarisation and positive for another, and that is the widest of several such stretches. But to count as hyperbolic it has to be larger in size than ε₂ in both, and no such range is 0.05 eV wide. Within that stretch it comes nearest at 0.51 eV, where ε is −13 + 25i across c and 15 + 28i along c.", "The remaining notes are on the crystal's structure and ground state.", "Only some starts reach its moments, and DFT often gives such a metal moments that the real one lacks, so this one's may not be real."]}, "run_times": {"this_property": ["r²SCAN single point with independent-particle optics (8 atoms, 800 k-points, 400-point k-mesh for the optics, 161 bands, k·p interpolation between the k-points, spin-polarised): 78 s on 16 vCPUs (AMD EPYC)."]}}